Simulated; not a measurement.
{"formula": "Sr2Au4Al3Ge", "space_group": "P-4m2", "property": "plasma frequency and Fermi velocity", "method": {"name": "r²SCAN", "program": "The DFT code and BoltzTraP2 26.3.1", "known_error": "In our tests on 28 metals, its plasma frequencies missed the measured ones by 13% in the median and were mostly too high, most of all in the magnets Fe and FeSn, at 1.7 and 2.6 times the measured."}, "notes": ["BoltzTraP2 interpolated the bands from 105 irreducible k-points. The sums over the Fermi surface are at 300 K, without spin–orbit coupling. The plasma frequency is Drude's, unscreened. All electrons are taken to have one mean free path λ, which isn't calculated. Correlations that make electrons heavier are left out."], "structure": {"cell": {"a": 4.491, "c": 10.548}, "sites": [["Sr", "2g", 0, 0.5, 0.2521], ["Au", "1a", 0, 0, 0], ["Au", "1b", 0.5, 0.5, 0], ["Au", "2g", 0, 0.5, 0.6335], ["Al", "1c", 0.5, 0.5, 0.5], ["Al", "2g", 0, 0.5, 0.8776], ["Ge", "1d", 0, 0, 0.5]], "relaxed_in": "r²SCAN", "starting_structure": "a calculated one from the Alexandria database"}, "values": {"plasma_frequency_eV": 4.7, "rms_fermi_velocity_1e5_m_per_s": 7.11, "resistivity_times_mean_free_path_1e-16_ohm_m2": 16.4, "lowest_plasma_frequency_eV": 1.83, "highest_plasma_frequency_eV": 5.61, "resistivity_times_mean_free_path_along_best_axis_1e-16_ohm_m2": 11.6, "resistivity_times_mean_free_path_along_worst_axis_1e-16_ohm_m2": 100}, "ground_state": {"method": "r²SCAN", "program": "dft", "energy_above_hull_meV_per_atom": 55, "magnetic_order": "none"}, "notes_on_the_results": {"notes": ["The plasma frequency is 5.61 eV in the ab plane and 1.83 along c, with a root mean square of 4.70. On their own k-mesh, these sums have 0.36 states per eV and atom at the Fermi level.", "The resistivity times λ is 11.6 × 10⁻¹⁶ Ω m² in the ab plane and 100 along c, with a harmonic mean of 16.4."]}, "run_times": {"this_property": ["r²SCAN single point with band energies (10 atoms, 216 k-points, bands at 50 k-points): 30 s on 4 vCPUs (AMD EPYC).", "r²SCAN single point with band energies, 2 runs (10 atoms, 216 k-points): 14 s (bands at 105 k-points) and 35 s (bands at 320 k-points) on 16 vCPUs (AMD EPYC).", "BoltzTraP2, band interpolation and Boltzmann transport, 2 runs (10 atoms, 6 bands): 4 s (50 irreducible k-points) and 5 s (105 irreducible k-points) on 4 vCPUs (Intel Xeon).", "Together these used 16 vCPU-minutes."]}}